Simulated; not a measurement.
{"material": "amorphous SiO₂/largely crystalline HfO₂ with an oxide layer of 75% Zr and 25% Pr", "family": "dipole layers between amorphous silica and largely crystalline hafnia", "design": {"dopant": "Pr", "codopant": "Zr", "share": 75}, "added_cations_1e14_per_cm2": {"Pr": 1.81, "Zr": 5.44}, "method": "Learned potentials made this structure. NEP89 quenched the two films, and PET-MAD relaxed them, and then, with every mass set to 25 u, melted the middle of the stack at 5000 K, held it at 3200 K for 4.5 ps, cooled it to 1400 K in 9 ps and then to 100 K, and relaxed it. r²SCAN in our DFT code at 500 eV (PAW, Γ point, dipole correction) then relaxed it for up to 12 steps, towards 0.12 eV/Å. Atoms tagged 0 stayed where the potentials put them, and those tagged 2 moved as one body. The undoped stacks' and crystalline oxides' values were calculated beforehand in our DFT code, with the same PAW files. A threshold shift is the vacuum step of a blank, which is the same stack with a layer of HfO₂, less this stack's. The learned potential is poor for open 4f shells, so it melted La in place of Pr, and only the DFT relaxation tells the two apart. There Pr is trivalent, with its 4f electrons held in the core, so their levels are left out of the gap.", "check_against_measurements": "This method missed its check: for six elements, differences between mean shifts were 0.32 V off, where 0.25 was allowed and predicting no change gives 0.44. That supports a large change's direction, and not its size. The other quantities are unchecked. No measured shift was compared for Pr. No measured shift was compared for Zr.", "limits": "There is no silicon channel, gate metal or fixed charge, and the layer was put at the interface by hand. The potentials have no explicit long-range electrostatics. PET-MAD's energies favour large dipoles more than r²SCAN's do, so it probably exaggerates differences between layers. The slab's free faces can set its gap. The melt's height is fixed by an assumed volume for each oxide, which the added thickness mostly repeats.", "note": "This is one small glass. Its step scatters from glass to glass by 0.6 to 1.2 V, depending on the layer, so only the mean of many is a prediction. A state's shares are as our DFT code divides it among the atoms, and another division would give other shares.", "caution": "Some of these results are doubtful; see the notes after them.", "zero_of_the_shifts": "The blank only adds HfO₂ to HfO₂, which should shift nothing, yet its vacuum step lies 0.26 ± 0.05 V from that of the stack with no layer, for an unknown cause. So the zero of these shifts is unsure by about that much, and those from the blank were mostly more negative than the measured ones.", "threshold_shift_of_all_cells_V": {"mean": -0.261, "standard_error": 0.068, "cells": 128, "mean_from_the_stack_with_no_layer": 0.004}, "r2SCAN": {"vacuum_step_hafnia_less_silica_eV": -1.762, "slab_gap_eV": 3.981, "highest_filled_state_shares": {"O": 0.94, "Si": 0.03, "Hf": 0.0, "Pr": 0.02, "Zr": 0.01}, "lowest_empty_state_shares": {"O": 0.41, "Si": 0.0, "Hf": 0.55, "Pr": 0.0, "Zr": 0.04}, "threshold_shift_V": 0.269, "largest_force_left_eV_per_angstrom": 0.084, "dopants": {"Pr": {"effective_coordination_number": 5.47, "oxygen_bond_angstrom": 2.431, "share_of_its_oxygens_on_Si": 0.43, "share_of_its_oxygens_on_Hf": 0.36}, "Zr": {"effective_coordination_number": 5.03, "oxygen_bond_angstrom": 2.066, "share_of_its_oxygens_on_Si": 0.3, "share_of_its_oxygens_on_Hf": 0.63}}, "Si_O_Si_bridges": 41, "oxygens_on_one_Si": 14, "O_O_bonds": 0}, "HSE06_on_that_structure": {"vacuum_step_hafnia_less_silica_eV": -1.9, "slab_gap_eV": 5.044}, "structure_from_the_learned_potentials": {"cell_angstrom": [10.5, 10.5, 29.0], "elements": "O Si Si O O Si Si O O Si O O Si O O O O O Si O O O O O O O O O Si O O Si O O O Si Si O O O Si O O O Si O O Si O O Si Si Si O Si O O O O Si O O Si Si Si O Si Si O O O O Hf Hf O Hf Hf O O O Hf Hf O O O O O O O O O O Hf O O O Hf Hf Hf O O O O O O Hf O Hf O O O O O O O O O Hf Hf Hf O O O Hf O O O Hf O O Hf Hf Hf O O Hf O O Hf O O Hf O Hf Pr O O O O O Zr O O Zr O Zr O Pr O Zr Zr O O Zr O O O", "tags": "10001011111010010011000010101010111011110000100001011100011010100010011012111211221212221212222112122111222112121122222121111112121121222211112211111111111111111111111", "positions_angstrom": [[10.225, 0.124, 9.849], [2.773, 7.508, 6.018], [5.548, 6.995, 6.822], [3.584, 1.217, 7.763], [2.91, 1.07, 10.435], [3.217, 6.475, 8.528], [10.453, 5.068, 10.509], [2.618, 2.84, 12.465], [4.796, 10.035, 9.471], [2.048, 7.797, 13.999], [8.166, 2.357, 9.444], [2.497, 7.604, 7.618], [2.436, 1.34, 11.968], [8.548, 8.969, 5.86], [0.393, 4.509, 6.597], [9.87, 8.999, 11.876], [6.854, 7.806, 7.334], [10.115, 5.268, 8.96], [4.096, 0.988, 9.303], [3.596, 8.145, 14.232], [9.142, 8.653, 8.43], [6.147, 5.694, 6.06], [2.276, 0.732, 5.631], [8.913, 0.657, 7.397], [1.468, 4.592, 10.711], [10.33, 0.14, 5.253], [0.888, 0.798, 12.136], [8.212, 4.478, 7.304], [10.03, 0.12, 11.469], [4.796, 1.503, 5.481], [9.418, 3.963, 11.029], [2.027, 4.667, 6.55], [2.972, 6.624, 10.113], [8.865, 0.852, 12.225], [5.185, 2.131, 9.728], [0.05, 9.358, 8.851], [5.394, 3.725, 9.504], [3.187, 0.429, 13.14], [6.577, 8.181, 10.631], [1.656, 7.894, 12.423], [6.69, 4.342, 6.761], [7.545, 0.778, 5.137], [4.416, 7.71, 5.866], [2.776, 3.269, 6.141], [6.178, 9.689, 10.3], [5.593, 3.934, 7.903], [2.401, 5.958, 5.582], [9.656, 5.201, 7.412], [9.346, 6.672, 6.801], [7.487, 3.077, 12.271], [8.824, 0.057, 5.865], [2.956, 5.223, 10.974], [0.466, 7.89, 11.344], [0.873, 8.35, 9.841], [1.202, 10.078, 5.958], [2.55, 5.073, 8.039], [4.798, 6.534, 8.182], [10.183, 6.472, 11.309], [4.128, 4.382, 10.234], [6.364, 1.635, 5.894], [6.736, 4.307, 10.216], [6.475, 1.238, 7.476], [7.95, 3.344, 10.741], [3.366, 1.736, 6.248], [7.773, 1.135, 8.459], [0.888, 9.844, 7.549], [4.177, 4.08, 16.373], [8.456, 7.984, 7.126], [6.737, 3.186, 5.649], [3.153, 5.43, 12.545], [7.367, 10.454, 9.496], [1.851, 8.677, 5.365], [8.158, 8.995, 19.622], [4.664, 2.167, 23.437], [1.156, 9.014, 14.807], [6.25, 6.044, 18.426], [1.27, 4.658, 19.633], [2.913, 1.019, 23.861], [4.12, 10.394, 15.57], [6.802, 1.382, 16.711], [2.911, 10.085, 22.334], [6.417, 10.083, 22.332], [1.555, 2.201, 14.891], [4.664, 3.42, 21.856], [5.05, 4.561, 15.148], [6.416, 8.71, 23.802], [9.914, 8.71, 23.814], [8.175, 8.672, 21.851], [4.716, 4.545, 17.862], [2.912, 6.272, 23.863], [5.83, 1.987, 14.099], [4.664, 0.696, 22.047], [9.912, 4.83, 22.338], [8.164, 5.948, 22.043], [6.415, 1.018, 23.86], [8.609, 7.904, 14.837], [8.179, 3.757, 19.544], [4.664, 7.418, 23.434], [9.831, 8.84, 16.088], [1.156, 8.672, 21.851], [8.166, 3.422, 21.854], [3.309, 7.279, 16.815], [3.926, 2.484, 16.514], [6.279, 4.468, 20.054], [1.163, 0.699, 22.045], [2.91, 4.831, 22.341], [4.662, 5.945, 22.048], [1.185, 8.625, 19.542], [4.837, 7.084, 19.373], [6.415, 3.46, 23.809], [2.854, 9.614, 20.05], [8.166, 0.699, 22.042], [8.408, 1.902, 19.108], [4.861, 1.612, 19.086], [1.163, 3.421, 21.858], [2.91, 8.711, 23.802], [6.414, 6.27, 23.861], [8.166, 2.166, 23.436], [6.414, 4.832, 22.338], [5.015, 0.931, 17.236], [4.665, 8.67, 21.851], [6.446, 9.848, 20.189], [3.12, 4.905, 20.334], [4.781, 8.259, 15.906], [5.085, 9.409, 17.706], [10.015, 9.574, 20.15], [9.844, 4.628, 20.216], [8.165, 7.418, 23.434], [0.852, 4.682, 17.716], [9.91, 3.458, 23.812], [1.547, 2.731, 16.995], [4.707, 8.942, 19.666], [1.16, 7.419, 23.435], [0.829, 8.562, 17.565], [9.911, 6.266, 23.863], [9.914, 10.08, 22.336], [9.914, 1.015, 23.863], [1.161, 5.946, 22.047], [4.342, 3.426, 19.65], [8.661, 9.589, 17.714], [7.661, 7.205, 19.251], [2.169, 0.296, 15.165], [2.914, 3.461, 23.813], [1.163, 2.165, 23.44], [7.446, 8.078, 12.752], [0.217, 4.23, 13.636], [5.985, 10.322, 11.828], [6.102, 9.106, 14.441], [7.116, 5.964, 13.806], [8.054, 3.937, 15.078], [6.524, 3.917, 13.855], [9.594, 0.265, 15.513], [1.398, 6.686, 19.237], [8.103, 6.015, 15.663], [6.353, 6.876, 16.544], [2.072, 4.266, 13.86], [7.803, 4.797, 17.853], [9.59, 2.3, 13.926], [2.378, 3.001, 18.912], [1.434, 6.484, 16.912], [5.22, 0.233, 13.604], [1.922, 0.728, 17.039], [2.605, 4.478, 16.031], [8.676, 1.147, 17.239], [1.569, 6.438, 14.728], [10.09, 2.502, 16.904], [9.882, 6.683, 16.516]]}, "structure_after_r2SCAN": {"cell_angstrom": [10.5, 10.5, 29.0], "elements": "O Si Si O O Si Si O O Si O O Si O O O O O Si O O O O O O O O O Si O O Si O O O Si Si O O O Si O O O Si O O Si O O Si Si Si O Si O O O O Si O O Si Si Si O Si Si O O O O Hf Hf O Hf Hf O O O Hf Hf O O O O O O O O O O Hf O O O Hf Hf Hf O O O O O O Hf O Hf O O O O O O O O O Hf Hf Hf O O O Hf O O O Hf O O Hf Hf Hf O O Hf O O Hf O O Hf O Hf Pr O O O O O Zr O O Zr O Zr O Pr O Zr Zr O O Zr O O O", "tags": "10001011111010010011000010101010111011110000100001011100011010100010011012111211221212221212222112122111222112121122222121111112121121222211112211111111111111111111111", "positions_angstrom": [[10.244, 0.107, 9.861], [2.773, 7.508, 6.018], [5.548, 6.995, 6.822], [3.584, 1.217, 7.763], [2.936, 0.897, 10.363], [3.217, 6.475, 8.528], [10.434, 5.041, 10.505], [2.747, 2.706, 12.339], [4.872, 9.962, 9.351], [2.178, 7.564, 13.842], [8.212, 2.385, 9.366], [2.497, 7.604, 7.618], [2.494, 1.202, 11.89], [8.548, 8.969, 5.86], [0.393, 4.509, 6.597], [9.911, 8.934, 11.869], [6.854, 7.806, 7.334], [10.115, 5.268, 8.96], [4.145, 0.911, 9.258], [3.736, 7.89, 14.036], [9.142, 8.653, 8.43], [6.147, 5.694, 6.06], [2.276, 0.732, 5.631], [8.913, 0.657, 7.397], [1.452, 4.578, 10.728], [10.33, 0.14, 5.253], [0.929, 0.726, 12.125], [8.212, 4.478, 7.304], [10.058, 0.056, 11.477], [4.796, 1.503, 5.481], [9.378, 3.961, 11.029], [2.027, 4.667, 6.55], [2.989, 6.595, 10.114], [8.895, 0.763, 12.242], [5.2, 2.075, 9.725], [0.05, 9.358, 8.851], [5.382, 3.675, 9.485], [3.229, 0.247, 13.028], [6.694, 8.062, 10.401], [1.72, 7.732, 12.295], [6.69, 4.342, 6.761], [7.545, 0.778, 5.137], [4.416, 7.71, 5.866], [2.776, 3.269, 6.141], [6.241, 9.568, 10.181], [5.593, 3.934, 7.903], [2.401, 5.958, 5.582], [9.656, 5.201, 7.412], [9.346, 6.672, 6.801], [7.452, 2.863, 12.136], [8.824, 0.057, 5.865], [2.966, 5.176, 10.931], [0.477, 7.828, 11.292], [0.872, 8.308, 9.8], [1.202, 10.078, 5.958], [2.55, 5.073, 8.039], [4.798, 6.534, 8.182], [10.134, 6.445, 11.291], [4.088, 4.31, 10.164], [6.364, 1.635, 5.894], [6.712, 4.28, 10.208], [6.475, 1.238, 7.476], [7.942, 3.311, 10.676], [3.366, 1.736, 6.248], [7.773, 1.135, 8.459], [0.888, 9.844, 7.549], [4.225, 3.819, 16.187], [8.456, 7.984, 7.126], [6.737, 3.186, 5.649], [3.242, 5.33, 12.492], [7.41, 10.472, 9.511], [1.851, 8.677, 5.365], [8.289, 8.682, 19.381], [4.797, 1.844, 23.195], [1.284, 8.761, 14.65], [6.412, 5.733, 18.206], [1.39, 4.394, 19.44], [3.046, 0.695, 23.619], [4.122, 10.126, 15.43], [6.948, 1.089, 16.498], [3.044, 9.761, 22.092], [6.549, 9.759, 22.09], [1.63, 2.029, 14.733], [4.797, 3.096, 21.613], [4.994, 4.346, 14.91], [6.549, 8.387, 23.56], [10.047, 8.386, 23.571], [8.308, 8.348, 21.608], [4.854, 4.256, 17.642], [3.045, 5.948, 23.62], [5.835, 1.757, 14.008], [4.797, 0.372, 21.804], [10.044, 4.506, 22.096], [8.296, 5.624, 21.8], [6.548, 0.694, 23.618], [8.744, 7.645, 14.581], [8.311, 3.443, 19.323], [4.796, 7.094, 23.192], [9.946, 8.568, 15.858], [1.289, 8.348, 21.608], [8.299, 3.098, 21.611], [3.396, 7.025, 16.641], [3.989, 2.218, 16.31], [6.409, 4.165, 19.834], [1.296, 0.375, 21.803], [3.043, 4.507, 22.098], [4.795, 5.621, 21.805], [1.314, 8.353, 19.314], [5.009, 6.8, 19.139], [6.548, 3.136, 23.566], [2.989, 9.319, 19.815], [8.299, 0.375, 21.8], [8.607, 1.592, 18.895], [4.997, 1.334, 18.839], [1.296, 3.097, 21.616], [3.042, 8.387, 23.56], [6.546, 5.946, 23.619], [8.299, 1.842, 23.194], [6.546, 4.508, 22.095], [5.14, 0.682, 16.991], [4.798, 8.346, 21.608], [6.584, 9.534, 19.95], [3.263, 4.621, 20.101], [4.876, 7.983, 15.742], [5.223, 9.165, 17.488], [10.14, 9.281, 19.919], [9.961, 4.324, 19.997], [8.298, 7.094, 23.191], [0.874, 4.41, 17.557], [10.042, 3.134, 23.57], [1.575, 2.502, 16.804], [4.843, 8.646, 19.424], [1.293, 7.095, 23.193], [0.929, 8.272, 17.356], [10.043, 5.942, 23.621], [10.047, 9.756, 22.094], [10.046, 0.691, 23.621], [1.294, 5.623, 21.805], [4.463, 3.139, 19.414], [8.763, 9.286, 17.474], [7.849, 6.886, 19.0], [2.183, 0.088, 14.996], [3.046, 3.137, 23.571], [1.296, 1.841, 23.198], [7.454, 7.863, 12.574], [0.311, 4.096, 13.509], [6.011, 10.082, 11.742], [6.202, 8.89, 14.329], [7.142, 5.738, 13.59], [8.064, 3.72, 14.893], [6.515, 3.69, 13.688], [9.784, 0.005, 15.315], [1.53, 6.413, 19.037], [8.204, 5.786, 15.402], [6.467, 6.587, 16.339], [2.162, 4.102, 13.743], [7.926, 4.468, 17.651], [9.677, 2.176, 13.913], [2.483, 2.742, 18.696], [1.509, 6.21, 16.746], [5.256, -0.006, 13.505], [1.88, 0.503, 16.865], [2.653, 4.248, 15.93], [8.811, 0.853, 17.03], [1.688, 6.215, 14.579], [10.102, 2.307, 16.568], [9.975, 6.418, 16.299]]}, "notes_on_the_results": {"known_limit": "Where our DFT code holds a lanthanide's 4f shell in the core, it uses pslibrary's PAW files with an added f projector. That projector was set by agreement with VASP, so a repeat in VASP isn't wholly independent. "}, "run_times": ["melt and quench of 2 cells with the learned potential PET-MAD, 64 runs (167 atoms): 2,138 to 7,939 s each on 4 vCPUs (AMD EPYC, Intel Xeon).", "r²SCAN relaxation in our DFT code, 128 runs (167 atoms): 136 to 1,283 s each on 16 vCPUs (AMD EPYC, Intel Xeon).", "HSE06 single point in our DFT code, 4 runs (167 atoms): 531 to 1,352 s each on 16 vCPUs (AMD EPYC, Intel Xeon)."]}